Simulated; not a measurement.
{"formula": "Nb4Al3", "space_group": "P6/mmm", "property": "relaxed structure and formation energy", "method": {"name": "r²SCAN", "program": "dft", "known_error": "On alloys and other crystals with few anions or none in our tests, it missed measured formation enthalpies by 0.05 eV per atom and volumes by 1.5% on average. Its competing phases and elements may have used any of our builds. Put on one zero, their energies agreed within 0.13 meV per atom in nine of ten, but about one magnetic run in fifty ended in another state."}, "notes": ["A learned potential took the relaxation's first steps, and DFT finished it. No distortion of lower symmetry was looked for, except any that an order of spins or orbitals brings, so the crystal may be unstable against one.", "The hull is built from a list of measured and predicted phases of these elements, in the same method. Most of those were relaxed by a learned potential and then loosely by DFT, which in a few left the potential's cell as it was.", "In our tests the cohesive energies of 22 transition metals missed by 0.4 eV per atom on average, and a compound carries its elements' errors in proportion.", "The states at the Fermi level are averaged over about 0.1 eV.", "A label such as Nb1 counts that element's sites, in the structure's order.", "The formation energy is relative to bcc Nb and fcc Al.", "Our list of phases has no other structure of this formula, so none was compared."], "values": {"formation_energy_eV_per_atom": -0.338, "energy_above_hull_meV_per_atom": 41, "cohesive_energy_eV_per_atom": 5.55, "band_gap_eV": 0.0, "states_at_fermi_level_per_eV_per_atom": 0.84, "unenhanced_sommerfeld_coefficient_mJ_per_K2_per_mol_of_atoms": 1.98, "density_g_per_cm3": 6.41, "volume_Å3_per_atom": 16.75, "magnetic_order": "none", "dimensions_of_bonding": 3, "is_polar": false, "nearest_neighbours_Å": {"Nb–Nb": 2.38, "Al–Al": 2.59, "Nb–Al": 2.91}, "neighbours": {"Nb1": "6 Al at 2.93 Å and 9 Nb (3 at 2.99 and 6 at 3.22 Å)", "Nb2": "8 Nb (1 at 2.38, 1 at 2.65 and 6 at 3.22 Å) and 6 Al at 2.91 Å", "Al": "4 Al at 2.59 Å and 8 Nb (4 at 2.91 and 4 at 2.93 Å) [icosahedron]"}, "lowest_mixture_of_other_formulas": [{"formula": "Nb2Al", "space_group": "P4_2/mnm", "share_of_atoms": 0.771, "formation_energy_eV_per_atom": -0.349, "structure_is_from": "the Materials Project"}, {"formula": "NbAl3", "space_group": "I4/mmm", "share_of_atoms": 0.229, "formation_energy_eV_per_atom": -0.481, "structure_is_from": "the Materials Project"}], "energy_above_that_mixture_meV_per_atom": 41}, "structure": {"cell": {"a": 5.187, "c": 5.032}, "sites": [["Nb", "2c", "1/3", "2/3", 0], ["Nb", "2e", 0, 0, 0.2368], ["Al", "3g", 0.5, 0, 0.5]], "relaxed_in": "r²SCAN", "before_relaxation": {"source": "a calculated one from the Alexandria database", "space_group": "P6/mmm", "cell": {"a": 5.188, "c": 5.102}, "sites": [["Nb", "2c", "1/3", "2/3", 0], ["Nb", "2e", 0, 0, 0.2387], ["Al", "3g", 0.5, 0, 0.5]]}}, "notes_on_the_results": {"notes": ["The relaxed crystal is itself among the listed phases, one from Alexandria.", "No lower state came from starting with parallel or opposed spins. The first, coarse run had moments, which died in the relaxation."]}, "run_times": {"relaxation_and_ground_state": ["The learned potential PET-MAD, first guess at the structure, which DFT may not use (7 atoms): 14 s on 4 vCPUs (Intel Xeon).", "r²SCAN single point, 17 runs: from 3 s (7 atoms, 7×7×7 k-mesh, light settings) to 12 s (7 atoms, 10×10×10 k-mesh) on 4 vCPUs, summing to 1.9 min.", "r²SCAN single point, 2 runs (14 atoms, spin-polarised, light settings): 7 s (168 k-points) and 7 s (192 k-points) on 16 vCPUs (AMD EPYC).", "r²SCAN relaxation, 3 runs (7 atoms): from 6 s (10×10×10 k-mesh, 4 steps) to 13 s (392 k-points, spin-polarised, 5 steps) on 4 vCPUs, summing to 29 s.", "r²SCAN single point with band energies (7 atoms, 8×8×8 k-mesh, bands at 171 k-points): 6 s on 16 vCPUs (AMD EPYC).", "Together these used 16 vCPU-minutes."]}}